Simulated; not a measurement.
{"formula": "MnTi2GeO6", "space_group": "R3", "property": "band gap", "method": {"name": "HSE06, without phonons or spin–orbit coupling", "program": "dft", "known_error": "In our tests on 44 magnetic insulators of 3d metals, HSE06 missed the measured gap, mostly an edge of absorption, by 0.7 eV on average, and was usually too wide."}, "notes": ["Whether the gap is direct is judged in the zone of the magnetic cell, which is twice as large as the crystal's primitive cell and folds its bands.", "The remaining notes are on the crystal's structure and ground state.", "r²SCAN+U can choose the wrong magnetic order, or give one to a crystal that really has none."], "structure": {"cell": {"a": 5.102, "c": 15.577}, "sites": [["Mn", "3a", 0, 0, 0], ["Ti", "3a", 0, 0, 0.2087], ["Ti", "3a", 0, 0, 0.5208], ["Ge", "3a", 0, 0, 0.7392], ["O", "9b", 0.0104, 0.3666, 0.7883], ["O", "9b", 0.0209, 0.6817, 0.2606]], "relaxed_in": "r²SCAN+U (U = 1.7 eV on Mn and 1.4 eV on Ti)", "starting_structure": "a calculated one, made by putting other elements into a structure from the Materials Project or the Crystallography Open Database and relaxing it with the learned potential PET-OMat"}, "values": {"band_gap_eV": 2.31, "gap_type": "indirect", "least_direct_gap_eV": 2.46, "sizes_of_the_largest_moments_within_atomic_spheres_μB": {"Mn": 4.21}}, "ground_state": {"method": "r²SCAN+U", "program": "dft", "energy_above_hull_meV_per_atom": 142, "band_gap_eV": 1.66, "magnetic_order": "antiferromagnetic"}, "run_times": {"this_property": ["HSE06 single point with band energies (20 atoms, 30 k-points, bands at 10 k-points, spin-polarised): 94 s on 16 vCPUs (AMD EPYC)."]}}